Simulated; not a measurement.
{"subject": "Diffusion of one Cu adatom on Cu(111) with Au in a quarter of its top layer", "series": ["Adatoms on Cu(111) with Au in a quarter of its top layer, in which the adatom changes", "Cu adatoms on Cu(111), with a solute in a quarter of its top layer, in which the solute changes"], "substrate": "The cell has Au₄Cu₆₀ and one adatom, in 10.07 × 10.07 Å at 60°, and is 21.7 Å high. It was cut from the fcc crystal (a = 3.561 Å in r²SCAN+rVV10), with close-packed rows along x, and its lowest 32 atoms are held. The added element's arrangement is a chosen model, p(2×2), and wasn't compared with others, such as mixed, clustered or misfitted ones. The clean slab was relaxed in each semilocal method, also from one random shake, which found nothing lower by over 0.02 eV. No other reconstruction was tried, whatever the real face does.", "method": {"r²SCAN+rVV10": "Plane-wave PAW in the DFT code, with a cutoff of 450 eV (the middle of a smooth one), 3 × 3 k-points centred on Γ, Gaussian smearing of 0.15 eV extrapolated to zero, and a dipole correction. Sites and saddles were run without spin, unless a test of each found a lower magnetic state. Each site and saddle is converged to 0.03 eV/Å on DFT's own forces, and each saddle's DFT curvature along its path is negative or nearly zero, unless a doubt says otherwise. Forces had an SCF tolerance of 1e-6 eV an atom, which is looser than the default. Each energy had the default, and the program's search for lower electronic states.", "PBEsol": "Converged in the same way at its own lattice constant (+0.1%), with a cutoff of 420 eV. Its points began at r²SCAN+rVV10's, and it had no search of its own for other sites or paths.", "RPBE": "Converged in the same way at its own lattice constant (+3.2%), with a cutoff of 420 eV. Its points began at r²SCAN+rVV10's, and it had no search of its own for other sites or paths.", "search": "The learned potential PET-MAD-S v1.6.0 and then PET-OMAD-S v1.0.0, corrected to this case's 15 r²SCAN+rVV10 points, proposed the structures. From 10 unlike places it found 3 sites and traced 1 path between sites, and 6 exchanges with one surface atom, of which DFT followed the lowest if it came within about 0.6 eV of the hops. Every energy here is DFT's, but which sites a saddle joins, and the stability of each point in other directions, rest on that corrected potential. An exchange that DFT didn't follow can still end far below the adatom's lowest site.", "left_out": "The energies have no zero-point or thermal part, and no spin–orbit coupling. The cell is neutral, and the surface has no defects but those named."}, "known_errors": ["No measurement on a strained, capped, alloyed or partly covered metal was compared. Against 87 measured barriers on flat faces, mostly of metals, r²SCAN+rVV10's median error is 26% (0.08 eV), more often too high than too low, which misses our mark of 20%. Between cases that share an adatom or a substrate and differ by over 0.1 eV, it has the right order in 169 of 186 pairs, with a mean error of 47% of the mean difference. The measurements have errors too, and those of different laboratories sometimes differ severalfold. On the 67 that all three have, the median errors are 25% in r²SCAN+rVV10, 26% in PBEsol and 19% in RPBE.", "Against 26 measured adsorption energies of metal atoms, nearly all on metals, r²SCAN+rVV10's median error is 26% (0.53 eV; always guessing the measured median gives 15%), and it binds too strongly in 21. That misses our mark of 10%.", "A harder search from other starts, begun on another potential, was made for 24 random cases of this sort. It changed none of 31 barriers by over 0.03 eV, and 2 more had a value in only one of the searches. Rearranged structures are only met by chance, and it met one over 0.1 eV below the usual search's lowest in 1 of those cases. In one its lowest site was 1.6 eV (20%) higher.", "In 15 random cases on flat metals, two more layers with a finer k-mesh and more vacuum changed barriers by a mean of 0.01 eV (2% of their mean size) and at most 0.03 eV, and adsorption energies by a mean of 0.04 eV (1% or less of their mean size) and at most 0.14 eV. In 1 case the larger cell gave no barrier. In one more the two cells' lowest sites were unlike structures, 2.8 eV apart.", "In 11 random cases on flat metals, a wider cell changed barriers by a mean of 0.01 eV (3% of their mean size) and at most 0.07 eV, and adsorption energies by a mean of 0.04 eV (1% of their mean size) and at most 0.11 eV. In one more the two cells' lowest sites were unlike structures, 1.1 eV apart."], "meanings": "An adsorption energy is from the clean slab and the free atom, and is negative where the atom binds. A barrier for hopping is the highest saddle on the lowest route that was found from the adatom's lowest site to a copy of it, less that site's energy. A structure counts as rearranged, and not as a site, if an atom of the slab has left its place, or if the adatom lies over 2 Å below where it would touch the slab from above (by covalent radii).", "energies_eV": {"barrier for hopping, in the easiest direction": {"r²SCAN+rVV10": 0.284, "PBEsol": 0.271, "RPBE": 0.209}, "adsorption energy": {"r²SCAN+rVV10": -3.135, "PBEsol": -3.056, "RPBE": -2.243}}, "agreement_between_methods": ["The barrier for hopping spans 0.075 eV among these 3 methods, or 29% of their mean size.", "The adsorption energy spans 0.892 eV among these 3 methods, or 32% of their mean size.", "They agree on the sign of each energy that more than one of them gives."], "rates_per_second": {"about": "At 25, 100, 250 and 400 °C, for crossing one copy of that saddle from the site that its barrier counts from, by transition-state theory with no tunnelling or recrossing. Every method takes r²SCAN+rVV10's prefactors, which treat the adatom alone, on a held slab, as a quantum harmonic oscillator. The prefactors haven't been checked against measurements, and an error of 0.1 eV in a barrier changes a rate 49-fold at 25 °C and 5.6-fold at 400 °C.", "hopping, in the easiest direction": {"prefactor": "1.8e12, 1.8e12, 1.8e12, 1.8e12 (from vibrations of 2.5, 2.5 and 5.7 THz at the site, and 3.3 and 5.9 THz across the saddle)", "r²SCAN+rVV10": "2.9e7, 2.7e8, 3.4e9, 1.4e10", "PBEsol": "4.8e7, 4.0e8, 4.5e9, 1.7e10", "RPBE": "5.4e8, 2.8e9, 1.8e10, 5.0e10", "fastest_over_slowest": "19, 10, 5.3, 3.6"}}, "routes_in_r²SCAN+rVV10": {"barrier for hopping, in the easiest direction": "Routes of this height span the whole plane. On the corrected potential one of them has 2 moves, of 2.7 and 2.7 Å, and advances by (2.5, -4.4) Å."}, "sites_and_saddles_in_r²SCAN+rVV10": {"lowest site": {"place": "an fcc hollow (above no atom of the second layer)", "nearest_neighbours_A": "3 Cu at 2.36", "height_over_the_clean_slab's_outermost_atom_A": 1.57, "most_displaced_atom_of_the_slab": "Au, by 0.08 Å", "adatom's_Bader_charge_e": 0.12, "adatom's_Hirshfeld_moment_muB": 0.0, "change_in_the_work_function_eV": -0.42, "atoms_around_the_adatom_A": "Cu 0.00 0.00 0.00; Cu -1.28 -0.75 -1.83; Cu 0.01 1.49 -1.83; Cu 1.30 -0.74 -1.83; Au -2.50 1.45 -1.50; Au 0.01 -2.90 -1.50; Au 2.53 1.45 -1.50; Cu -1.24 0.73 -3.86; Cu 0.01 -1.45 -3.86; Cu 1.27 0.73 -3.86"}, "saddle of the hop": {"energy_over_the_lowest_site_eV": 0.284, "place": "0.5 Å from a bridge", "nearest_neighbours_A": "1 Cu at 2.27, 1 Au at 2.48", "height_over_the_clean_slab's_outermost_atom_A": 1.75, "most_displaced_atom_of_the_slab": "Cu, by 0.16 Å", "adatom's_Bader_charge_e": 0.17, "adatom's_Hirshfeld_moment_muB": 0.0, "change_in_the_work_function_eV": -0.5, "adatom's_rough_share_of_the_motion_along_the_path": 0.95, "atoms_around_the_adatom_A": "Cu 0.00 0.00 0.00; Cu 0.40 -0.69 -2.12; Au -0.90 1.55 -1.72; Cu 1.61 1.49 -1.88; Cu -2.10 -0.66 -1.88; Cu 2.90 -0.67 -1.95; Cu -0.88 -2.85 -1.95; Au 1.64 -2.85 -1.71; Cu 0.38 0.80 -4.05"}, "other site 1": {"energy_over_the_lowest_site_eV": 0.026, "place": "0.3 Å from a bridge", "nearest_neighbours_A": "2 Cu at 2.32, 1 Cu at 2.52", "height_over_the_clean_slab's_outermost_atom_A": 1.58, "most_displaced_atom_of_the_slab": "Au, by 0.18 Å", "adatom's_Bader_charge_e": 0.14, "adatom's_Hirshfeld_moment_muB": 0.0, "change_in_the_work_function_eV": -0.42, "atoms_around_the_adatom_A": "Cu 0.00 0.00 0.00; Cu 1.32 0.33 -1.89; Cu -1.32 0.33 -1.88; Cu 0.00 -1.83 -1.73; Au 0.00 2.46 -1.41; Au 2.52 -1.87 -1.54; Au -2.53 -1.87 -1.54; Cu 0.00 -0.41 -3.88; Cu 2.51 2.51 -1.80; Cu -2.52 2.51 -1.80"}}, "clean_surface": {"work_function_eV": {"r²SCAN+rVV10": 5.05, "PBEsol": 5.06, "RPBE": 4.75}, "top_layer's_d_band_centre_from_the_Fermi_level_eV": {"r²SCAN+rVV10": {"Au": -4.49, "Cu": -2.69}}}, "free_atom": {"moment_muB": {"r²SCAN+rVV10": 1.0, "PBEsol": 1.0, "RPBE": 1.0}}, "run_times": ["r²SCAN+rVV10 relaxation of a bulk metal in the DFT code (1 atoms): 8 s on 8 vCPUs (AMD EPYC).", "r²SCAN+rVV10 relaxation of a clean slab (64 atoms): 315 s on 16 vCPUs (AMD EPYC).", "search for sites and paths on the learned potential PET-MAD-S v1.6.0 (65 atoms): 263 s on 8 vCPUs (Intel Xeon).", "r²SCAN+rVV10 single points that steer the search in the DFT code, 4 runs (65 atoms): 52 to 245 s each on 16 vCPUs (AMD EPYC, Intel Xeon).", "search for sites and paths on the learned potential PET-OMAD-S v1.0.0, corrected to the DFT points so far, 3 runs (65 atoms): 106 to 230 s each on 8 vCPUs (AMD EPYC, Intel Xeon).", "r²SCAN+rVV10 points that settle a minimum, and its search for lower states, in the DFT code, 2 runs (65 atoms): 535 to 966 s each on 16 vCPUs (AMD EPYC, Intel Xeon).", "r²SCAN+rVV10 points that settle a saddle, and its search for lower states, in the DFT code (65 atoms): 1,110 s on 16 vCPUs (Intel Xeon).", "r²SCAN+rVV10 single point of a clean slab, with the search for lower states, in the DFT code (64 atoms): 430 s on 16 vCPUs (Intel Xeon).", "r²SCAN+rVV10 states of a free atom in the DFT code (1 atoms): 31 s on 8 vCPUs (AMD EPYC).", "r²SCAN+rVV10 single points for the adatom's vibrations in the DFT code, 2 runs (65 atoms): 157 to 317 s each on 16 vCPUs (AMD EPYC, Intel Xeon).", "PBEsol relaxation of a bulk metal in the DFT code (1 atoms): 7 s on 8 vCPUs (AMD EPYC).", "PBEsol relaxation of a clean slab, 2 runs (64 atoms): 57 to 538 s each on 16 vCPUs (Intel Xeon).", "PBEsol single point of a clean slab, with the search for lower states, in the DFT code (64 atoms): 244 s on 16 vCPUs (AMD EPYC).", "PBEsol states of a free atom in the DFT code (1 atoms): 11 s on 8 vCPUs (AMD EPYC).", "PBEsol points that settle a minimum, and its search for lower states, in the DFT code, 2 runs (65 atoms): 183 to 208 s each on 16 vCPUs (Intel Xeon).", "PBEsol points that settle a saddle, and its search for lower states, in the DFT code (65 atoms): 290 s on 16 vCPUs (Intel Xeon).", "RPBE relaxation of a bulk metal in the DFT code (1 atoms): 6 s on 8 vCPUs (AMD EPYC).", "RPBE relaxation of a clean slab, 2 runs (64 atoms): 57 to 257 s each on 16 vCPUs (Intel Xeon).", "RPBE single point of a clean slab, with the search for lower states, in the DFT code (64 atoms): 231 s on 16 vCPUs (Intel Xeon).", "RPBE states of a free atom in the DFT code (1 atoms): 11 s on 8 vCPUs (AMD EPYC).", "RPBE points that settle a minimum, and its search for lower states, in the DFT code, 2 runs (65 atoms): 175 to 407 s each on 16 vCPUs (AMD EPYC, Intel Xeon).", "RPBE points that settle a saddle, and its search for lower states, in the DFT code (65 atoms): 258 s on 16 vCPUs (Intel Xeon)."]}